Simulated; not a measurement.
{"formula": "Fe(NO3)3·5H2O", "space_group": "P-1", "property": "effective masses", "method": {"name": "r²SCAN+U+rVV10 without spin–orbit coupling or phonons, as the bare bands' conductivity masses, averaged over each edge's carriers at 300 K", "program": "The DFT code and BoltzTraP2 26.3.1"}, "notes": ["A carrier's mass is the harmonic mean over directions.", "The distance to the next band is the least at one k-point, among the states within 0.1 eV of the edge.", "A density-of-states mass is that of one band with both spins which would hold as many carriers.", "The moments are held in their order, which a real crystal may have lost at 300 K. Another order, even of nearly the same energy, can halve or double a heavy mass.", "Values are capped at 50 mₑ. A heavier mass is only rough, and the interpolation's noise can make it far too light.", "These masses can depend strongly on the U, and with the same U two codes differed by a quarter in one of our tests. Real carriers in such a crystal may hop as small polarons, which are left out.", "Coordinates of k are in the reciprocal axes of the conventional cell.", "The remaining notes are on the crystal's structure and ground state.", "In our tests on oxides, the gap in r²SCAN with a U missed measured ones by 0.5 eV on average, and was about as often too wide as too narrow.", "r²SCAN+U+rVV10 can choose the wrong magnetic order, or give one to a crystal that really has none."], "caution": "Some of these results are doubtful; see the notes after them.", "values": {"electron_mass_mₑ": "over 50", "electron_masses_by_direction_mₑ": {"at 15° from [01−1]": "over 50", "at 28° from [1−1−1]": "over 50", "at 19° from [110]": "over 50"}, "electron_density_of_states_mass_mₑ": 23, "effective_density_of_conduction_states_at_300_K_per_cm3": 2.8e+21, "conduction_bottom_at": "near k = (0.38, 0.55, −0.22)", "distance_to_the_next_conduction_band_of_its_spin_eV": 0.0, "distance_to_the_conduction_bottom_of_the_other_spin_eV": 1.82, "hole_mass_mₑ": 20, "hole_masses_by_direction_mₑ": {"at 4° from b": 7.6, "at 6° from the normal to the bc plane": "over 50", "at 3° from the normal to the ab plane": "over 50"}, "hole_density_of_states_mass_mₑ": 12, "effective_density_of_valence_states_at_300_K_per_cm3": 1.1e+21, "valence_top_at": "zone-boundary point k = (0.5, 0, 0.5)", "distance_to_the_next_valence_band_of_its_spin_eV": 0.0, "distance_to_the_valence_top_of_the_other_spin_eV": 0.01}, "structure": {"cell": {"a": 6.742, "b": 7.021, "c": 11.399, "alpha": 84.97, "beta": 81.54, "gamma": 70.1}, "sites": [["Fe", "2i", 0.2306, 0.2737, 0.2443], ["N", "2i", 0.1397, 0.345, 0.7244], ["N", "2i", 0.2366, 0.7786, 0.0383], ["N", "2i", 0.2847, 0.7174, 0.4645], ["H", "2i", 0.0312, 0.0225, 0.228], ["H", "2i", 0.0244, 0.311, 0.0543], ["H", "2i", 0.0827, 0.8654, 0.6481], ["H", "2i", 0.2591, 0.3267, 0.0077], ["H", "2i", 0.2738, 0.0883, 0.4579], ["H", "2i", 0.2824, 0.3166, 0.461], ["H", "2i", 0.4259, 0.5349, 0.2644], ["H", "2i", 0.447, 0.9351, 0.1433], ["H", "2i", 0.4322, 0.6118, 0.8433], ["H", "2i", 0.4289, 0.0511, 0.7492], ["O", "2i", -0.0078, 0.8592, 0.7254], ["O", "2i", 0.0369, 0.541, 0.3101], ["O", "2i", 0.0768, 0.8588, 0.1088], ["O", "2i", 0.1658, 0.3011, 0.0756], ["O", "2i", 0.215, 0.3976, 0.8023], ["O", "2i", 0.2199, 0.6804, 0.9543], ["O", "2i", 0.2264, 0.1815, 0.6742], ["O", "2i", 0.223, 0.879, 0.5225], ["O", "2i", 0.2647, 0.5607, 0.5156], ["O", "2i", 0.3058, 0.2026, 0.4111], ["O", "2i", 0.3632, 0.7251, 0.3592], ["O", "2i", 0.4143, 0.79, 0.0471], ["O", "2i", 0.4321, 0.431, 0.2094], ["O", "2i", 0.475, 0.0296, 0.1931]], "relaxed_in": "r²SCAN+U+rVV10 (U = 2.5 eV on Fe)", "starting_structure": "a measured one from the Crystallography Open Database"}, "ground_state": {"method": "r²SCAN+U+rVV10", "program": "dft", "energy_above_hull_meV_per_atom": 0, "magnetic_order": "ferromagnetic", "kind_of_order_is_decided_in_this_method": false}, "notes_on_the_results": {"notes": ["Electrons, whose edge lies at a point near k = (0.38, 0.55, −0.22): 200 mₑ at 15° from [01−1], 260 at 28° from [1−1−1] and 810 at 19° from [110], with a harmonic mean of 290. Their density-of-states mass, that of one band with both spins which would hold as many carriers as all their valleys do, is 23.0 mₑ. At the edge's own wavevector, the next band of its spin lies 0.02 eV higher. Among the states within 0.1 eV of the edge, that vertical distance falls to zero. The other spin's edge lies about 1.82 eV higher.", "Holes, whose edge lies at the zone-boundary point k = (0.5, 0, 0.5): 7.58 mₑ at 4° from b, 57 at 6° from the normal to the bc plane and 440 at 3° from the normal to the ab plane, with a harmonic mean of 19.8. Their density-of-states mass, that of one band with both spins which would hold as many carriers as all their valleys do, is 12.3 mₑ. At the edge's own wavevector, the next band of its spin lies 0.06 eV lower. Among the states within 0.1 eV of the edge, that vertical distance falls to zero. The other spin's edge lies about 0.01 eV lower.", "HSE06 puts the conduction bottom at zone-boundary point k = (0.5, 0.5, 0.5), so the electrons' masses may differ from these.", "The remaining notes are on the crystal's structure and ground state.", "The magnetic order is undecided, since the lowest states are too close to rank with confidence."], "on_the_method": {"known_error": "We have no test on magnets or on crystals of molecules or on bands as narrow as its electrons' and holes', whose masses depend strongly on the functional and the U, and whose real carriers often hop as small polarons."}}, "run_times": {"this_property": ["r²SCAN+U+rVV10 single point with band energies, 5 runs (56 atoms, 96 k-points, spin-polarised): from 1.9 min (bands at 1 k-point) to 5.7 min (bands at 320 k-points) on 16 vCPUs (Intel Xeon), summing to 18 min.", "BoltzTraP2, band interpolation and Boltzmann transport (56 atoms, 18 bands, 218 irreducible k-points): 4 s on 4 vCPUs (AMD EPYC).", "Together these used 4.7 vCPU-hours."]}}